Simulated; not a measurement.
{"formula": "CuNiCoF6", "space_group": "C2/c", "property": "band gap", "method": {"name": "HSE06, without phonons or spin–orbit coupling", "program": "dft", "known_error": "In our tests on 44 magnetic insulators of 3d metals, HSE06 missed the measured gap, mostly an edge of absorption, by 0.7 eV on average, and was usually too wide."}, "notes": ["The least direct gap is taken within one spin.", "Excitations within a partly filled d shell can absorb light far below this gap.", "Coordinates of k are in the reciprocal axes of the conventional cell.", "The remaining notes are on the crystal's structure and ground state.", "r²SCAN+U can choose the wrong magnetic order, or give one to a crystal that really has none."], "caution": "The crystal's structure or ground state is in some doubt; see the notes after the results.", "structure": {"cell": {"a": 5.045, "b": 9.047, "c": 8.859, "beta": 91.56}, "sites": [["Cu", "4a", 0, 0, 0], ["Ni", "4e", 0, 0.3472, 0.25], ["Co", "4e", 0, 0.6791, 0.25], ["F", "8f", 0.1678, 0.1489, 0.8754], ["F", "8f", 0.1734, 0.1866, 0.3664], ["F", "8f", 0.1772, 0.4923, 0.8718]], "relaxed_in": "r²SCAN+U (U = 2.4 eV on Ni and 2.3 eV on Co)", "starting_structure": "a calculated one from the Alexandria database"}, "values": {"band_gap_eV": 3.26, "gap_type": "between opposite spins", "valence_top_at": "zone-boundary point k = (0, 1, 0)", "conduction_bottom_at": "zone-boundary point k = (0.5, 0.5, 0)", "least_direct_gap_eV": 4.02, "least_direct_gap_at": "Γ", "sizes_of_the_largest_moments_within_atomic_spheres_μB": {"Co": 2.62, "Ni": 1.75, "Cu": 0.83}}, "ground_state": {"method": "r²SCAN+U", "program": "dft", "energy_above_hull_meV_per_atom": 48, "band_gap_eV": 0.99, "magnetic_order": "ferrimagnetic", "kind_of_order_is_decided_in_this_method": false}, "notes_on_the_results": {"notes": ["The valence top is in the minority spin, and the conduction bottom in the other.", "The remaining notes are on the crystal's structure and ground state.", "The crystal's relaxation began in space group P-31c with 18 atoms in the primitive cell, and didn't keep that symmetry.", "The magnetic order is undecided, since the states that were compared may fill their orbitals differently."]}, "run_times": {"this_property": ["HSE06 single point with band energies (18 atoms, 32 k-points, bands at 3 k-points, spin-polarised): 55 s on 16 vCPUs (AMD EPYC)."]}}